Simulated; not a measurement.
{"material": "P-3m1 Ca(OH)₂(0001) on Fm-3m Ni(111)", "what": "A dielectric film's permittivity, and the inverse capacitance of its ideal interface, calculated in r²SCAN+rVV10", "check_against_measurements": "The interface capacitance from this method failed its check against measurements, so it is only an ideal, abrupt interface's and shouldn't be taken for a real device's. On six measured capacitors it did worse than guessing, being about 60 m²/F too low for two of amorphous Al₂O₃, for which sapphire stood in, and from 7 too low to 9 too high for the others. The permittivities were far better than guessing, but also missed the bars that were set beforehand: the static one through a few crystals with soft modes, and the electronic one narrowly.", "cell": {"method": "Both lattices are from r²SCAN+rVV10 in VASP, and the electrode is strained to fit the film. This is the pair's smallest fit, whose faces needn't be those that would grow. The learned potential PET-MAD, with D3's dispersion, relaxed 32 placings and chose the endings and how the two lie. The potential has no spin, so it held the electrode rigid, with stand-ins for any Fe or Co. r²SCAN+rVV10 in our DFT code then relaxed the stack to 0.01 eV/Å, within any symmetry that it nearly had, and with the electrode's last 3 Å held where that potential left it. In DFT the electrode started as a ferromagnet. It wasn't searched for unstable modes, and nothing tests whether the two would react.", "film": {"bulk_lattice_lengths_A": [3.573, 3.573, 4.729], "atoms": 75, "thickness_between_outer_atoms_A": 23.2, "plane_at_the_interface_before_relaxing": "3 H"}, "electrode": {"bulk_lattice_lengths_A": [3.469, 3.469, 3.469], "atoms": 35, "thickness_between_outer_atoms_A": 8.3, "plane_at_the_interface_before_relaxing": "7 Ni", "strain_in_the_plane": "−4.7% and −4.7%"}, "shortest_distance_across": "2.36 Å, from the electrode's Ni to the film's H"}, "definitions": "The permittivity is along the film's normal. For a film of thickness t, 1/C per area is t/(ε ε₀) plus this one interface's inverse capacitance, and a capacitor's other interface adds its own. t counts from where the film would begin if all its atoms had the density of its middle, and each Å by which that plane is moved into the film adds 11.29/ε m²/F. A negative value only means that the film acts thinner than t. The added oxide thickness is the same quantity in Å of SiO₂. The electrode's imperfect screening is included. A small part of that, the Fermi level's rise within its bands, was worked out from its levels outside the program. Here t counts from 1.78 Å above the electrode's highest atom. Our DFT code's own output counts t from the input's dielectric_boundary, midway between the two sides, and lacks that small part, so it prints another value.", "with_relaxed_ions": {"method": "r²SCAN+rVV10, on 5×5 k-points with 0.15 eV of Gaussian smearing. A charged sheet over the film draws in 3×10¹² electrons per cm², and the values come from a straight line through the potential's change in the film. The ions relax in its field, at 0 K, with the film free along its normal and in shear but clamped in its plane. Constant forces cancel those that the first relaxation left.", "program": "Our DFT code (PAW, 500 eV)", "known_error": "The permittivity was a median of 4% from measurements at room temperature, on 39 crystals, but four of the five measured above 30 came out 18 to 110% too high. The inverse capacitance failed its check, and in trials on about 40 stacks a thicker film, a tighter relaxation or an electrode's finer k-mesh moved it by up to 0.8 m²/F, but for one that then fell into another structure.", "warnings": ["Some of these results are doubtful; see the notes after them."], "moment_of_the_cell_bohr_magnetons": 25.5, "errors_from_the_lines_bend_and_any_leak_alone": {"permittivity": 0.03, "inverse_capacitance_m2_per_F": 0.2}, "static_permittivity": 4.34, "inverse_interface_capacitance_m2_per_F": -5.5, "added_oxide_thickness_A": -1.9, "notes_on_the_results": {"warnings": ["Relaxing the ions changes the inverse capacitance by 6 m²/F. So large a step can come from a soft shift of the whole film, which depends on this cell's own bonding."]}}, "with_frozen_ions": {"method": "r²SCAN+rVV10, on 5×5 k-points with 0.15 eV of Gaussian smearing. A charged sheet over the film draws in 3×10¹² electrons per cm², and the values come from a straight line through the potential's change in the film. The ions are frozen.", "program": "Our DFT code (PAW, 500 eV)", "known_error": "The permittivity was 5% too high on average, against 36 measured crystals. This inverse capacitance wasn't compared with measurements. A k-mesh twice as fine moved it by up to 0.3 m²/F on ten electrodes. VASP repeated it within 0.5 on five of the six stacks that had a value in both codes.", "moment_of_the_cell_bohr_magnetons": 25.5, "errors_from_the_lines_bend_and_any_leak_alone": {"permittivity": 0.002, "inverse_capacitance_m2_per_F": 0.05}, "electronic_permittivity": 2.49, "inverse_interface_capacitance_m2_per_F": 0.4, "added_oxide_thickness_A": 0.1}, "bulk_crystal": {"method": "The dielectric response of the film's bulk crystal in r²SCAN+rVV10, along the film's normal, at 0 K and in a fixed cell", "program": "our DFT code", "known_error": "Against measurements, the electronic value was 5% too high on average (41 crystals). The static one was a median of 5% off (43), but up to 60% too high where a mode is soft, and over three times too high in rutile.", "warnings": ["Some of these results are doubtful; see the notes after them."], "pressure_at_this_lattice_GPa": 0.1, "static_permittivity": 4.34, "electronic_permittivity": 2.49, "notes_on_the_results": {"warnings": ["The static dielectric tensor may be off by 0.2% because a polar mode is soft. Rerun with .accuracy('high') and without any SCF tolerance, then compare the two tensors."]}}, "structure": {"about": "As relaxed above. The first 75 atoms are the film's.", "cell_in_the_plane_A": [[0.0, 6.188], [-5.359, -3.094]], "symbols": "H O Ca O H H O Ca O H H O Ca O H H O Ca O H H O Ca O H H O Ca O H H O Ca O H H O Ca O H H O Ca O H H O Ca O H H O Ca O H H O Ca O H H O Ca O H H O Ca O H H O Ca O H Ni Ni Ni Ni Ni Ni Ni Ni Ni Ni Ni Ni Ni Ni Ni Ni Ni Ni Ni Ni Ni Ni Ni Ni Ni Ni Ni Ni Ni Ni Ni Ni Ni Ni Ni", "positions_A": "-1.77 0.87 39.55; -1.77 0.85 38.59; -3.55 -0.19 37.47; -3.56 1.87 36.32; -3.61 1.84 35.35; -1.77 0.91 34.80; -1.77 0.85 33.84; -3.55 -0.19 32.71; -3.56 1.87 31.55; -3.63 1.83 30.59; -1.77 0.93 30.04; -1.77 0.85 29.08; -3.55 -0.19 27.95; -3.56 1.87 26.80; -3.65 1.82 25.84; -1.77 0.96 25.28; -1.77 0.85 24.33; -3.55 -0.19 23.20; -3.56 1.87 22.04; -3.71 1.79 21.09; -1.76 1.08 20.51; -1.76 0.89 19.57; -3.55 -0.19 18.50; -3.60 1.85 17.30; -3.83 1.71 16.37; -3.53 3.92 39.55; -3.55 3.93 38.59; -5.34 2.90 37.47; -5.34 -1.22 36.32; 0.07 1.84 35.35; -3.49 -2.29 34.80; -3.55 -2.25 33.84; 0.02 -0.19 32.71; 0.02 1.87 31.55; 0.10 1.83 30.59; -3.48 -2.30 30.04; -3.55 -2.25 29.08; 0.02 -0.19 27.95; 0.02 1.87 26.80; 0.12 1.82 25.84; -3.45 -2.31 25.28; -3.54 -2.25 24.33; 0.02 -0.19 23.20; 0.02 1.87 22.04; -5.18 -1.30 21.09; -3.35 3.82 20.51; -3.51 3.92 19.57; 0.02 -0.19 18.49; -5.29 -1.24 17.30; -5.07 -1.36 16.37; -5.36 0.83 39.55; -5.35 0.84 38.59; -1.77 2.90 37.44; -1.77 4.97 36.32; -1.77 5.03 35.35; -0.04 3.90 34.80; 0.01 3.93 33.84; -1.77 2.91 32.67; -1.77 4.97 31.55; -1.77 5.06 30.59; -0.06 3.89 30.04; 0.01 3.93 29.08; -1.77 2.91 27.91; -1.77 4.97 26.80; -1.77 5.08 25.84; -0.08 3.88 25.28; 0.01 3.93 24.33; -1.77 2.91 23.14; -1.77 4.97 22.04; -1.77 -1.04 21.09; -0.19 3.83 20.51; -0.02 3.92 19.57; -1.77 2.91 18.28; -1.77 -1.16 17.30; -1.77 -0.89 16.38; -1.77 2.94 6.00; -2.03 4.27 8.11; -0.75 3.82 10.16; -1.77 2.94 12.22; -2.03 4.27 14.27; -4.84 0.29 6.00; -5.09 1.61 8.11; -3.81 1.17 10.16; -4.84 0.29 12.22; -5.09 1.61 14.25; -0.24 1.17 6.00; -0.50 2.50 8.11; -4.58 -1.04 10.16; -0.24 1.17 12.21; -0.50 2.50 14.27; -2.54 0.73 6.00; -2.79 2.06 8.11; -1.52 1.61 10.16; -2.54 0.73 12.22; -2.79 2.06 14.27; -3.30 -1.48 6.00; -3.56 -0.15 8.11; -2.28 -0.60 10.16; -3.30 -1.48 12.22; -3.56 -0.15 14.26; -4.07 2.50 6.00; -4.33 -2.36 8.11; -3.05 3.38 10.16; -4.07 2.50 12.21; -4.32 -2.37 14.25; -1.01 5.15 6.00; -1.26 0.29 8.11; -5.35 2.94 10.16; -1.01 5.15 12.22; -1.26 0.29 14.25"}, "run_times": ["structure search with the learned potential PET-MAD and D3 (110 atoms): 263 s on 16 vCPUs (AMD EPYC).", "r²SCAN+rVV10 relaxation of the stack in our DFT code (110 atoms): 588 s on 32 vCPUs (AMD EPYC).", "r²SCAN+rVV10 gating of the stack with frozen ions in our DFT code (110 atoms): 994 s on 32 vCPUs (AMD EPYC).", "r²SCAN+rVV10 gating of the stack with relaxed ions in our DFT code (110 atoms): 3,916 s on 60 vCPUs (Intel Xeon).", "r²SCAN+rVV10 dielectric response of the bulk crystal in our DFT code (5 atoms): 19 s on 16 vCPUs (AMD EPYC)."]}